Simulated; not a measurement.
{"formula": "K2CaCu6O2(AsO4)4", "space_group": "C2", "property": "Bader charges", "method": {"name": "r²SCAN+U (U = 3 eV on Cu), with Bader's analysis of the density", "program": "our DFT code", "known_error": "In our tests on over 100 crystals, our DFT code's and VASP's mean charges of an element differed by 0.01 e in the median, and by about 0.3 e at most, in perchlorates, where our DFT code's match a calculation with all the electrons."}, "notes": ["Sites are numbered by element in the order of the structure's list, and are given only where an element's atoms differ by 0.05 e or more.", "A Bader charge is not an oxidation state: in a salt it's usually smaller, and in an alloy it also counts how the atoms share the space.", "Our own script averages the atoms' charges, and gives any maximum of the density on a bond between two like atoms of a non-metal or metalloid to those atoms.", "The remaining notes are on the crystal's structure and ground state.", "In our tests on ten oxides and oxychlorides of divalent Cu, the gap in r²SCAN with a U missed measured ones by 0.4 eV on average, and was from 1.0 too narrow to 0.4 too wide.", "r²SCAN+U can choose the wrong magnetic order, or give one to a crystal that really has none."], "caution": "The crystal's structure or ground state is in some doubt; see the notes after the results.", "structure": {"cell": {"a": 17.373, "b": 5.658, "c": 8.564, "beta": 93.13}, "sites": [["K", "4c", 0.2031, 0, 0.7916], ["Ca", "2a", 0, 0.0574, 0], ["Cu", "2b", 0, 0.3036, 0.5], ["Cu", "2b", 0, 0.7929, 0.5], ["Cu", "4c", 0.0837, 0.5216, 0.2308], ["Cu", "4c", 0.1775, 0.4671, 0.5256], ["As", "4c", 0.0896, 0.5158, 0.8497], ["As", "4c", 0.1456, 0.0073, 0.3515], ["O", "4c", 0.0172, 0.3334, 0.7788], ["O", "4c", 0.0627, 0.7985, 0.8453], ["O", "4c", 0.0758, 0.0426, 0.4848], ["O", "4c", 0.0737, 0.554, 0.4557], ["O", "4c", 0.1097, 0.3999, 0.0302], ["O", "4c", 0.1108, 0.8708, 0.1885], ["O", "4c", 0.1708, 0.4807, 0.7516], ["O", "4c", 0.1761, 0.2871, 0.3201], ["O", "4c", 0.2166, 0.8451, 0.4439]], "relaxed_in": "r²SCAN+U (U = 3 eV on Cu)", "starting_structure": "a calculated one from the Materials Cloud three-dimensional crystals database, as copied in the data set Massive Atomic Diversity"}, "values": {"mean_charges_e": {"K": 0.89, "Ca": 1.67, "Cu": 1.24, "As": 2.79, "O": -1.23}, "charges_of_unlike_sites_e": {"O1": -1.26, "O2": -1.28, "O3": -1.22, "O4": -1.14, "O5": -1.25, "O6": -1.22, "O7": -1.24, "O8": -1.21, "O9": -1.22}, "mean_basin_volumes_Å3": {"K": 20.9, "Ca": 12.3, "Cu": 10.1, "As": 7.7, "O": 14.7}}, "ground_state": {"method": "r²SCAN+U", "program": "our DFT code", "energy_above_hull_meV_per_atom": 0, "magnetic_order": "ferrimagnetic", "kind_of_order_is_decided_in_this_method": false}, "notes_on_the_results": {"notes": ["The basins leave out 2% of the cell, where the density is under 0.001 electrons per bohr³.", "The remaining notes are on the crystal's structure and ground state.", "The magnetic order is undecided, since the lowest states are too close to rank with confidence."]}, "run_times": {"this_property": ["Our DFT code, r²SCAN+U single point with Bader charges (31 atoms, 120 k-points, spin-polarised): 2.2 min on 16 vCPUs (AMD EPYC)."]}}